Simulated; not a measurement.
{"step": "Mo(C6H6)2* + O* → Mo(cyclo[CCHCHCHCHCH])(C6H6)* + OH*", "abbreviations": {"C6H6": "benzene, C6H6"}, "face": "Mo(321)", "about": "Part of a network of reactions for the thermal atomic layer deposition of Mo on itself. The slab was cut from the crystal at rev-vdW-DF2's lattice (a = 3.149 Å), and is 8.2 Å thick, with its lowest 45% of atoms held. It has narrow (110) terraces, between close-packed steps. In rev-vdW-DF2's tests of this slab with Cl, CO and an adatom, a finer k-mesh than the energies' moved an energy of adsorption by up to 0.02 eV (0.9%), a wider cell (where the site was the same) by 0.010 eV (0.5%), and more held layers by 0.007 eV (0.4%), where the percentages are of those energies' mean size.", "method": "Plane-wave PAW DFT in our DFT code. rev-vdW-DF2 made the structures and vibrations, from starts that learned potentials proposed, and r²SCAN+rVV10, optB88-vdW and RPBE are single points on those structures. optB88-vdW is close kin to rev-vdW-DF2, so their agreement shows little, and RPBE has no dispersion, so it binds large fragments too weakly. A star marks what is adsorbed. Each fragment is alone in its cell on a clean face, where a film that grows is crowded and rough. Energies are electronic, with no zero-point energy unless they say so. The slab is Mo99, with its lowest 45 atoms held, in a cell of 1.67 nm² by 25 Å, with a dipole correction. Its k-mesh is 2×2 shifted for structures and 2×2 shifted for energies, which are extrapolated from a Gaussian smearing of 0.2 eV. Each energy had a search for lower electronic states. rev-vdW-DF2's also tested for a magnet, and the other methods have spin only where it found one. Wavenumbers are with the slab held still, so by the reduced mass the stretch of a bond to one of its atoms is too low, by up to about half where that atom is much the lighter. Reactants and products are each at their lowest found, and apart, from runs that aren't among those timed here. For a metal complex that any cycle doses, a whole silane, H2, O2, O3 and N2O, that is only among the forms in which it lands from the gas. Atoms count as bonded within 1.22 times the sum of their covalent radii plus 0.1 Å, and hollows of different stacking aren't told apart.", "search": "The learned potential PET-MAD began 18 scans and 40 guesses with the bonds half made, and refined the lowest, which it also tried at 24 other places. Another learned potential climbed from 32 copies of the lowest tops. A second search began from a low pose of Mo(C6H6)2* that DFT had relaxed. DFT tried 4 of the lowest paths, and a lower one may exist. Moves between sites and conformers are taken to be faster than the step. One calculator jumped between all these structures, which is the likely cause of any warning on its trajectory's energy.", "known_errors": ["Against 15 barriers of small molecules on Ru, Rh, Ir and NiAl, derived from measurements (three are those of functionals that match molecular beams, one of them RPBE), the mean absolute error was 0.41 eV (46% of the mean size) in rev-vdW-DF2, 0.50 (55%) in r²SCAN+rVV10, 0.35 (39%) in optB88-vdW and 0.16 (18%) in RPBE. On average rev-vdW-DF2 put the 7 from the gas 0.56 eV (77%) too low, the 5 splittings on the surface 0.29 eV (31%) too low and the 3 recombinations 0.28 eV (22%) too high. In rev-vdW-DF2, 29 differences between them of over 0.2 eV (0.87 on average) were 58% off, and 86% had the right sign. So rev-vdW-DF2 missed our pass mark (0.2 eV and 25%, with differences under 50% off and 85% right in sign). RPBE met it. Trends between faces are barely tested. No measured case had a halogen, a precursor or a large ligand, or was on Mo or a silicide.", "In all 26 whole reactions that were checked against tabulated enthalpies (of metal halides, carbonyls and RuO₄), all four methods put the way from the gaseous precursor to the film too far uphill, by a mean 1.6 to 1.9 eV a molecule (47% to 57% of the mean size). Their spread doesn't show this error, and how it's shared among the steps is unknown.", "A random 162 steps were searched again on PET-MAD alone, about three times as hard and from another seed. In rev-vdW-DF2 its top was over 0.1 eV lower (about 14% of a typical barrier) in 24, and that much higher in 11. Only 10 of the lower ones were converged saddles that lead to the products, and those were at most 0.5 eV lower.", "As a test of the program alone, VASP made r²SCAN+rVV10 single points on the same structures for 1099 steps of smaller fragments without spin. Its barriers differed from our DFT code's by a mean 0.004 eV (0.6% of their mean size), and by at most 0.03."], "outcome": "The top is a saddle that was converged on DFT's forces, with a negative curvature along its mode. DFT relaxations from its two sides gave the structures before and after it. Those could stop at 0.05 eV/Å, so either may be a shelf and no true minimum.", "top_above_the_reactants_eV": {"rev-vdW-DF2": 1.48, "r²SCAN+rVV10": 1.55, "optB88-vdW": 1.69, "RPBE": 1.99, "range": "0.51 eV, 30% of their mean size (0.21 eV without RPBE)"}, "reaction_energy_eV": {"rev-vdW-DF2": -0.2, "r²SCAN+rVV10": -0.21, "optB88-vdW": -0.23, "RPBE": -0.39, "range": "0.19 eV, 74% of their mean size (0.03 eV without RPBE)", "signs": "agree"}, "rates": {"about": "By transition-state theory, at kT/h over the highest in free energy of the top and the two sides, with no tunnelling, diffusion or count of equivalent paths. Where two fragments meet, a constant is per site, and is to be multiplied by both coverages. The adsorbate's atoms vibrate harmonically on a rigid slab, with imaginary modes and those under 50 cm⁻¹ raised to that, which understates the entropy of what is loosely bound.", "°C": [200, 300, 400], "forward": {"rev-vdW-DF2_zero_point_change_to_the_top_eV": -0.16, "rev-vdW-DF2_prefactor_over_the_top_at_300_°C_per_s": "1.3e+12", "log10_rate_constant_per_s": {"rev-vdW-DF2": [-1.9, 0.6, 2.3], "r²SCAN+rVV10": [-2.7, -0.1, 1.8], "optB88-vdW": [-4.2, -1.3, 0.7], "RPBE": [-7.3, -3.9, -1.5], "range": [5.4, 4.5, 3.8], "range_without_RPBE": [2.3, 1.9, 1.6]}}, "backward": {"rev-vdW-DF2_zero_point_change_to_the_top_eV": -0.23, "rev-vdW-DF2_prefactor_over_the_top_at_300_°C_per_s": "8.7e+11", "log10_rate_constant_per_s": {"rev-vdW-DF2": [-3.5, -0.8, 1.1], "r²SCAN+rVV10": [-4.4, -1.6, 0.5], "optB88-vdW": [-6.2, -3.0, -0.8], "RPBE": [-11.0, -7.0, -4.2], "range": [7.5, 6.2, 5.3], "range_without_RPBE": [2.7, 2.2, 1.9]}}}, "in_rev-vdW-DF2": {"apart": {"Mo(C6H6)2*": "Mo to 6 Mo; C to 2 Mo (×4); C to 1 Mo (×5)", "O*": "O to 3 Mo", "Mo(cyclo[CCHCHCHCHCH])(C6H6)*": "Mo to 6 Mo; C to 1 Mo (×7); C to 2 Mo (×4)", "OH*": "O to 2 Mo"}, "along_the_path": {"before": {"eV_against_the_top_on_the_structures_mesh": -1.13, "parting_C2–H3_Å": 1.12, "forming_H3–O26_Å": 2.8, "bonded": "Mo to 6 Mo; C to 1 Mo (×5); C to 2 Mo (×3); C to 3 Mo; H to 1 Mo; O to 2 Mo"}, "top": {"eV_against_the_top_on_the_structures_mesh": 0.0, "parting_C2–H3_Å": 1.53, "forming_H3–O26_Å": 1.23, "bonded": "Mo to 6 Mo; C to 2 Mo (×4); H to 1 Mo (×2); C to 1 Mo (×5); C to 3 Mo; O to 3 Mo"}, "after": {"eV_against_the_top_on_the_structures_mesh": -1.06, "parting_C2–H3_Å": 3.94, "forming_H3–O26_Å": 0.97, "bonded": "Mo to 6 Mo; C to 3 Mo (×3); C to 1 Mo (×3); C to 2 Mo (×3); H to 1 Mo; O to 2 Mo"}}, "at_the_top": {"bonds_to_the_slab_Å": {"Mo1–Mo(s)": [2.64, 2.67, 2.73, 2.98, 2.99, 3.18], "C2–Mo(s)": [2.16, 2.66], "H3–Mo(s)": [2.09], "C4–Mo(s)": [2.69], "C8–Mo(s)": [2.45], "C10–Mo(s)": [2.2, 2.55], "C12–Mo(s)": [2.44], "C14–Mo(s)": [2.32, 2.46, 2.56], "H15–Mo(s)": [2.02], "C16–Mo(s)": [2.25, 2.52], "C18–Mo(s)": [2.27, 2.35], "C20–Mo(s)": [2.35], "C24–Mo(s)": [2.35], "O26–Mo(s)": [2.06, 2.1, 2.54]}, "own_bonds_Å": {"Mo1–C4": 2.46, "C2–C4": 1.46, "Mo1–C6": 2.2, "C4–C6": 1.43, "Mo1–C8": 2.36, "C6–C8": 1.46, "C8–C10": 1.5, "C2–C12": 1.49, "C10–C12": 1.48, "C14–H15": 1.15, "C14–C16": 1.49, "C16–C18": 1.47, "Mo1–C20": 2.45, "C18–C20": 1.5, "Mo1–C22": 2.15, "C20–C22": 1.46, "Mo1–C24": 2.45, "C14–C24": 1.5, "C22–C24": 1.45, "H3–O26": 1.23}, "bader_charge_e": -2.98, "bader_charges_e": {"Mo1": 0.68, "C2": -0.46, "C4": -0.19, "C6": -0.14, "C8": -0.26, "C10": -0.3, "C12": -0.22, "C14": -0.35, "C16": -0.27, "C18": -0.33, "C20": -0.25, "C22": -0.16, "C24": -0.27, "O26": -1.12}, "work_function_eV": {"clean": 4.46, "with_it": 3.87}, "d_band_centre_of_the_bonded_atoms_when_clean_eV": -0.18, "largest_move_of_a_slab_atom_Å": 0.24, "wavenumbers_cm-1": "1455i 103 112 132 154 169 180 204 215 225 234 243 262 284 295 306 330 346 381 414 452 462 477 531 539 558 572 576 590 670 716 744 767 782 799 806 814 825 839 843 857 872 912 924 942 952 969 1047 1059 1075 1076 1087 1127 1159 1192 1193 1203 1209 1248 1252 1292 1299 1313 1320 1329 1339 1368 2346 2861 2914 2931 2941 2988 2990 2995 3003 3036 3085", "structure_Å": "Mo1 0.00 0.00 0.96; C2 2.08 2.43 1.05; H3 2.10 3.93 1.32; C4 0.96 2.05 1.91; H5 0.26 2.84 2.22; C6 1.01 0.87 2.70; H7 0.50 0.83 3.66; C8 1.93 -0.18 2.30; H9 1.99 -1.04 2.99; C10 3.26 0.27 1.77; H11 4.10 -0.01 2.44; C12 3.33 1.64 1.21; H13 4.15 2.26 1.59; C14 -3.31 -0.93 0.86; H15 -4.38 -0.65 1.19; C16 -3.15 -2.39 1.12; H17 -4.10 -2.82 1.45; C18 -1.93 -2.93 1.74; H19 -2.07 -3.73 2.49; C20 -0.90 -1.93 2.17; H21 -0.17 -2.33 2.89; C22 -1.38 -0.59 2.50; H23 -1.31 -0.21 3.52; C24 -2.36 -0.02 1.60; H25 -2.83 0.89 1.98; O26 1.79 5.11 1.24; Mo(s) -0.42 -0.78 -1.53; Mo(s) 1.95 0.61 -1.48; Mo(s) -2.42 0.83 -0.59; Mo(s) -0.01 2.24 -0.59; Mo(s) -0.24 -2.85 0.11; Mo(s) 2.14 -1.37 0.16; Mo(s) 2.36 3.63 -0.73; Mo(s) 4.52 -0.11 0.01; Mo(s) -2.81 -2.11 -1.35; Mo(s) -4.88 -0.39 -0.75; Mo(s) -2.59 -4.29 0.05; Mo(s) 0.13 5.27 0.04; Mo(s) 2.74 6.53 0.02"}}, "notes": ["Whatever has over nine atoms other than H is in a wider cell than the rest. Each energy is taken against its own cell's clean slab."], "doubts": ["Some of these results are doubtful; see the notes after them."], "notes_on_the_results": {"doubts": ["Mo(C6H6)2* has a ring that lies on the slab, and holds its Mo by only one carbon, so it's well on the way to splitting.", "Mo(cyclo[CCHCHCHCHCH])(C6H6)* has a ring that lies on the slab, and holds its Mo by only one carbon, so it's well on the way to splitting."]}, "run_times": ["a search for a fragment's poses with the learned potential PET-MAD (124 atoms): 1,890 s on 16 vCPUs (AMD EPYC).", "a search for a step's saddles with the learned potential PET-MAD, 2 runs (125 atoms): 1,036 to 4,700 s each on 16 vCPUs (Intel Xeon).", "rev-vdW-DF2 search for a saddle and its ends in our DFT code, with the learned potential PET-MAD choosing the steps, 2 runs (125 atoms): 1,826 to 2,774 s each on 16 vCPUs (AMD EPYC).", "rev-vdW-DF2 relaxation of a slab in our DFT code (99 atoms): 82 s on 16 vCPUs (AMD EPYC).", "rev-vdW-DF2 single point on a slab in our DFT code, with a search for lower electronic states, 3 runs (99 to 125 atoms): 57 to 1,162 s each on 16 vCPUs (AMD EPYC, Intel Xeon).", "r²SCAN+rVV10 single point on a slab in our DFT code, with a search for lower electronic states, 2 runs (99 to 125 atoms): 197 to 481 s each on 16 vCPUs (AMD EPYC, Intel Xeon).", "optB88-vdW single point on a slab in our DFT code, with a search for lower electronic states, 2 runs (99 to 125 atoms): 90 to 140 s each on 16 vCPUs (AMD EPYC, Intel Xeon).", "RPBE single point on a slab in our DFT code, with a search for lower electronic states, 2 runs (99 to 125 atoms): 51 to 120 s each on 16 vCPUs (AMD EPYC, Intel Xeon).", "searches for saddles and their ends with a learned potential, and not DFT (125 atoms): 32 s on one shared H100.", "rev-vdW-DF2 force constants of an adsorbate by finite differences in our DFT code, 5 runs (125 atoms): 1,956 to 3,586 s each on 16 vCPUs (AMD EPYC, Intel Xeon)."]}